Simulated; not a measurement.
{"formula": "Ta6Rh5Pt", "space_group": "Immm", "property": "relaxed structure and formation energy", "method": {"name": "r²SCAN", "program": "dft", "known_error": "On alloys and other crystals with few anions or none in our tests, it missed measured formation enthalpies by 0.05 eV per atom and volumes by 1.5% on average. Its competing phases and elements may have used any of our builds. Put on one zero, their energies agreed within 0.13 meV per atom in nine of ten, but about one magnetic run in fifty ended in another state."}, "notes": ["A learned potential took the relaxation's first steps, and DFT finished it. No distortion of lower symmetry was looked for, except any that an order of spins or orbitals brings, so the crystal may be unstable against one.", "The values with spin–orbit coupling rest on a further run, with no atom moved. All the others leave it out.", "The hull is built from a list of measured and predicted phases of these elements, in the same method. Most of those were relaxed by a learned potential and then loosely by DFT, which in a few left the potential's cell as it was.", "In our tests the cohesive energies of 22 transition metals missed by 0.4 eV per atom on average, and a compound carries its elements' errors in proportion.", "The states at the Fermi level are averaged over about 0.1 eV.", "A label such as Ta1 counts that element's sites, in the structure's order.", "The formation energy is relative to bcc Ta, fcc Rh and fcc Pt.", "Our list of phases has no other structure of this formula, so none was compared."], "values": {"formation_energy_eV_per_atom": -0.545, "energy_above_hull_meV_per_atom": 14, "cohesive_energy_eV_per_atom": 7.26, "band_gap_eV": 0.0, "states_at_fermi_level_per_eV_per_atom": 0.67, "unenhanced_sommerfeld_coefficient_mJ_per_K2_per_mol_of_atoms": 1.58, "density_g_per_cm3": 15.84, "volume_Å3_per_atom": 15.68, "magnetic_order": "none", "formation_energy_with_spin_orbit_eV_per_atom": -0.548, "band_gap_with_spin_orbit_eV": 0.0, "states_at_fermi_level_with_spin_orbit_per_eV_per_atom": 0.66, "dimensions_of_bonding": 3, "is_polar": false, "nearest_neighbours_Å": {"Ta–Rh": 2.77, "Ta–Pt": 2.82}, "neighbours": {"Ta1": "6 Rh (2 at 2.77, 2 at 2.78 and 2 at 2.81 Å), 2 Pt at 2.82 Å and 4 Ta at 2.85 Å [cuboctahedron]", "Ta2": "7 Rh (3 at 2.78, 2 at 2.79 and 2 at 2.81 Å), 1 Pt at 2.82 Å and 4 Ta (2 at 2.83 and 2 at 2.85 Å) [cuboctahedron]", "Rh1": "8 Ta (4 at 2.77 and 4 at 2.78 Å) and 4 Rh at 2.85 Å [cuboctahedron]", "Rh2": "8 Ta (6 at 2.78 and 2 at 2.79 Å) and 4 Rh (2 at 2.84 and 2 at 2.85 Å) [cuboctahedron]", "Rh3": "8 Ta (2 at 2.79 and 6 at 2.81 Å), 2 Pt at 2.83 Å and 2 Rh at 2.84 Å [cuboctahedron]", "Pt": "8 Ta at 2.82 Å and 4 Rh at 2.83 Å [cuboctahedron]"}, "lowest_mixture_of_other_formulas": [{"formula": "TaRh2", "space_group": "I4_1/amd", "share_of_atoms": 0.4, "formation_energy_eV_per_atom": -0.633, "structure_is_from": "our own calculations"}, {"formula": "Ta2RhPt", "space_group": "P4/mmm", "share_of_atoms": 0.333, "formation_energy_eV_per_atom": -0.628, "structure_is_from": "Alexandria"}, {"formula": "Ta3Rh", "space_group": "Pm-3n", "share_of_atoms": 0.267, "formation_energy_eV_per_atom": -0.364, "structure_is_by_analogy": true}], "energy_above_that_mixture_meV_per_atom": 14}, "structure": {"cell": {"a": 4.018, "b": 7.767, "c": 12.061}, "sites": [["Ta", "4g", 0, 0.2448, 0], ["Ta", "8l", 0, 0.2528, 0.3327], ["Rh", "2b", 0, 0.5, 0.5], ["Rh", "4i", 0, 0, 0.1679], ["Rh", "4j", 0.5, 0, 0.3349], ["Pt", "2c", 0.5, 0.5, 0]], "relaxed_in": "r²SCAN", "before_relaxation": {"source": "a calculated one from the Alexandria database", "space_group": "Immm", "cell": {"a": 4.021, "b": 7.827, "c": 12.226}, "sites": [["Ta", "4g", 0, 0.2449, 0], ["Ta", "8l", 0, 0.2525, 0.3329], ["Rh", "2b", 0, 0.5, 0.5], ["Rh", "4i", 0, 0, 0.1678], ["Rh", "4j", 0.5, 0, 0.3347], ["Pt", "2c", 0.5, 0.5, 0]]}}, "notes_on_the_results": {"notes": ["No lower state came from starting with parallel or opposed spins."]}, "run_times": {"relaxation_and_ground_state": ["The learned potential PET-MAD, first guess at the structure, which DFT may not use (12 atoms): 13 s on 4 vCPUs (AMD EPYC).", "r²SCAN single point, 9 runs (12 atoms): from 10 s (189 k-points, light settings) to 40 s (189 k-points, spin-polarised, light settings) on 4 vCPUs (AMD EPYC), summing to 3.5 min.", "r²SCAN single point, 3 runs: from 13 s (12 atoms, 540 k-points) to 23 s (24 atoms, 96 k-points, spin-polarised, light settings) on 16 vCPUs (AMD EPYC), summing to 57 s.", "r²SCAN relaxation, 2 runs (12 atoms, 4 steps): 10 s (189 k-points) and 17 s (540 k-points) on 16 vCPUs (AMD EPYC).", "r²SCAN single point with band energies (12 atoms, 288 k-points, bands at 193 k-points): 16 s on 16 vCPUs (AMD EPYC).", "r²SCAN single point with density of states (12 atoms, 128 k-points, 1,024-point k-mesh for the density of states): 13 s on 16 vCPUs (AMD EPYC).", "r²SCAN+SOC single point with density of states (12 atoms, 128 k-points, 1,024-point k-mesh for the density of states): 41 s on 16 vCPUs (AMD EPYC).", "Together these used 56 vCPU-minutes."]}}